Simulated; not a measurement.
{"formula": "Tl4PuO5", "space_group": "I4/m", "property": "band gap", "method": {"name": "HSE06, without phonons or spin–orbit coupling", "program": "dft", "known_error": "We have no test on such magnets, and in our tests on four magnetic dioxides of actinides HSE06 missed the measured gap by 0.3 eV on average."}, "notes": ["Whether the gap is direct is judged in the zone of the magnetic cell, which is twice as large as the crystal's primitive cell and folds its bands.", "Spin–orbit coupling, which is left out, splits a partly filled f shell, and may change this gap markedly.", "The remaining notes are on the crystal's structure and ground state.", "A partly filled 5f shell has several states in r²SCAN, and a calculation can end in one that is up to 0.1 eV per atom above the lowest, with another gap and another ranking of the magnetic orders.", "r²SCAN puts the filled 5f levels of plutonium too high and the empty ones too low, so the real gap may be much wider than r²SCAN's, as it was by 1.5 to 2 eV in our tests of three dioxides.", "r²SCAN can choose the wrong magnetic order, or give one to a crystal that really has none."], "caution": "The crystal's structure or ground state is in some doubt; see the notes after the results.", "structure": {"cell": {"a": 9.277, "c": 4.469}, "sites": [["Tl", "8h", 0.2017, 0.4165, 0], ["Pu", "2a", 0, 0, 0], ["O", "2b", 0, 0, 0.5], ["O", "8h", 0.1446, 0.8388, 0]], "relaxed_in": "r²SCAN", "starting_structure": "a calculated one from the Alexandria database"}, "values": {"band_gap_eV": 1.75, "gap_type": "indirect", "least_direct_gap_eV": 1.82, "band_gap_with_spin_orbit_eV": null}, "ground_state": {"method": "r²SCAN", "program": "dft", "energy_above_hull_meV_per_atom": 34, "band_gap_eV": 0.8, "band_gap_with_spin_orbit_eV": 0.71, "magnetic_order": "antiferromagnetic"}, "notes_on_the_results": {"notes": ["HSE06 with spin–orbit coupling isn't set up here for magnets. The change that the coupling makes in r²SCAN would leave a gap of 1.66 eV, but what it does to this partly filled shell there needn't hold in HSE06.", "The remaining notes are on the crystal's structure and ground state.", "The ground state's moments on plutonium are the spins alone, without the orbital moments that spin–orbit coupling brings. The real moments on plutonium, and their order, may be quite different, or they may vanish.", "In its magnetic order, a distortion strains the crystal by up to 0.4% and shifts atoms by up to 0.01 Å, which is averaged out in the structure that is given."]}, "run_times": {"this_property": ["HSE06 single point with band energies, 2 runs (20 atoms, 18 k-points, bands at 7 k-points, spin-polarised): 15 to 18 min each on 16 vCPUs (Intel Xeon).", "PBEsol+U single point, 2 runs (20 atoms, 12 k-points, spin-polarised): 38 to 44 s each on 4 vCPUs (Intel Xeon).", "PBEsol+U search for the lowest filling of the orbitals (20 atoms, 12 k-points, spin-polarised, light settings): 2.4 min on 4 vCPUs (Intel Xeon).", "Together these used 9.2 vCPU-hours."]}}